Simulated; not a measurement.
{"formula": "Ni3Sn", "space_group": "Pmmn", "property": "electric field gradients and quadrupole couplings", "method": {"name": "r²SCAN", "program": "our DFT code", "known_error": "In our tests on 74 crystals, 83 quadrupole couplings of various elements lay typically 10% from the measured ones, and within 25% four times in five, though small ones can be far off."}, "notes": ["The gradients are for atoms at rest. Vzz is the tensor's principal value of largest size. A coupling is the size of eQVzz/h, for the isotope's tabulated quadrupole moment Q (Stone, IAEA, INDC(NDS)-0833, 2021). A site's number counts its element's sites in the structure's order.", "Spin–orbit coupling is left out, which can move the gradients at and beside Sn. In our tests it moved some heavy elements' by next to nothing, and Bi's in Bi₂Se₃ by over half.", "The remaining notes are on the crystal's structure and ground state.", "A real form can lie above another if it is made at high pressure or temperature. DFT can also misrank two forms, as r²SCAN puts rutile above anatase, and hcp Co above bcc."], "caution": "Some of these results are doubtful; see the notes after them.", "values": {"sites": {"Ni1": {"Vzz_1e21_V_per_m2": 0.79, "asymmetry": 0.88, "Vzz_axis": "along b (towards a neighbouring Sn)", "isotope": "61Ni", "quadrupole_coupling_size_MHz": 3.09, "highest_NQR_line_MHz": 1.73}, "Ni2": {"Vzz_1e21_V_per_m2": 0.8, "asymmetry": 0.34, "Vzz_axis": "at 17° to its shortest bond (to Ni)", "isotope": "61Ni", "quadrupole_coupling_size_MHz": 3.12, "highest_NQR_line_MHz": 1.59}, "Sn": {"Vzz_1e21_V_per_m2": -1.71, "asymmetry": 0.32}}}, "structure": {"origin_choice": 2, "cell": {"a": 4.226, "b": 5.278, "c": 4.495}, "sites": [["Ni", "2a", 0.25, 0.25, 0.1957], ["Ni", "4e", 0.25, 0.5022, 0.6688], ["Sn", "2b", 0.25, 0.75, 0.1705]], "relaxed_in": "r²SCAN", "starting_structure": "a calculated one from the Materials Project"}, "ground_state": {"method": "r²SCAN", "program": "our DFT code", "energy_above_hull_meV_per_atom": 14, "magnetic_order": "none"}, "notes_on_the_results": {"notes": ["At Ni1, a coarser mesh of k-points changes the gradient by 7%.", "By Löwdin's projections, Ni1's d orbitals hold 8.94 electrons, and dxy + dx²−y² − (dxz + dyz)/2 − dz² is +0.01, with z along the axis of Vzz; Ni2's d orbitals hold 8.95 electrons, and dxy + dx²−y² − (dxz + dyz)/2 − dz² is +0.01, with z along the axis of Vzz. These counts move charge from anions to cations, so they compare only between sites with like neighbours, and to about 0.03 electron. A positive imbalance makes Vzz more positive, but uneven p orbitals, which aren't counted, often outweigh it.", "The gradient at Ni1 and Ni2 is less sure than the known error says. In our repeats of gradients over 0.3 × 10²¹ V/m² that passed our other checks, our DFT code's and VASP's sizes differed by over a quarter at 17 of 48 sites of Ni and 12 of 44 of Ir, against 4% of all others.", "At Sn, a coarser mesh of k-points may change the gradient by up to a quarter, or by 0.04 × 10²¹ V/m² where it is small.", "Where the asymmetry is near 1, Vzz's sign and axis say little.", "The remaining notes are on the crystal's structure and ground state.", "Another structure of this formula, a measured one (COD 9014799) in space group Pm-3m, lies 9 meV per atom below the crystal."]}, "run_times": {"this_property": ["Our DFT code, r²SCAN single point with electric field gradients, 2 runs (8 atoms): 20 s (1,872 k-points) and 29 s (3,960 k-points) on 16 vCPUs (AMD EPYC).", "Our DFT code, r²SCAN single point (8 atoms, 882 k-points): 21 s on 4 vCPUs (AMD EPYC).", "Together these used 14 vCPU-minutes."]}}